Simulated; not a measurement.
{"formula": "K2MnSn3O8", "space_group": "R3m", "property": "Mössbauer parameters", "of": {"nucleus": "119Sn"}, "method": {"name": "r²SCAN", "program": "dft", "known_error": "In our tests its isomer shifts missed 27 measured ones by 0.12 mm/s on average, and its splittings were typically a quarter off, and too large for tin(II)."}, "notes": ["The parameters are for atoms at rest. Velocities are for the γ ray of 23.87 keV. They are calculated without the U, on the structure and in the magnetic order that r²SCAN+U gave. The splitting has the sign of eQVzz, for the excited level's tabulated quadrupole moment Q of −132 mb (Stone, IAEA, INDC(NDS)-0833, 2021).", "The hyperfine field rests on the calculated magnetic order, leaves out its orbital and dipolar parts, and isn't given as a value. At Sb in Pd₂MnSb it was 15% too large (Phys. Rev. C 13, OSTI 7362589).", "The isomer shift is against CaSnO₃ or SnO₂, from the density at the nucleus by a straight line that is fitted to the measured shifts of 27 sites. How well it ranks similar crystals hasn't been tested.", "Spin–orbit coupling is left out, which can move the gradients at and beside Sn. In our tests it moved some heavy elements' by next to nothing, and Bi's in Bi₂Se₃ by over half.", "The gradients are those of the magnetic state, whose order, uneven filling of the orbitals or slight distortion can give a site a gradient or an asymmetry that the structure's symmetry forbids.", "The remaining notes are on the crystal's structure and ground state.", "In our tests on oxides of divalent Mn or Ni, the gap in r²SCAN with a U was mostly too narrow, by up to 1.8 eV.", "r²SCAN+U can choose the wrong magnetic order, or give one to a crystal that really has none."], "structure": {"cell": {"a": 6.365, "c": 19.548}, "sites": [["K", "3a", 0, 0, 0], ["K", "3a", 0, 0, 0.3537], ["Mn", "3a", 0, 0, 0.5187], ["Sn", "9b", 0.1659, 0.8341, 0.8327], ["O", "3a", 0, 0, 0.2218], ["O", "3a", 0, 0, 0.7772], ["O", "9b", 0.16, 0.84, 0.1144], ["O", "9b", 0.1791, 0.8209, 0.5556]], "relaxed_in": "r²SCAN+U (U = 1.7 eV on Mn)", "starting_structure": "a calculated one from the Alexandria database"}, "values": {"sites": {"Sn": {"isomer_shift_mm_per_s": 0.29, "quadrupole_splitting_mm_per_s": -0.98, "Vzz_1e21_V_per_m2": 11.8, "asymmetry": 0.07, "Vzz_axis": "at 76° to its shortest bond (to O)", "contact_hyperfine_field_T": null}}}, "ground_state": {"method": "r²SCAN+U", "program": "dft", "energy_above_hull_meV_per_atom": 29, "magnetic_order": "antiferromagnetic"}, "notes_on_the_results": {"notes": ["At Sn the calculation gives a contact hyperfine field of size 0.0 to 10.7 T.", "By Löwdin's projections, Sn's valence shell holds 0.86 s and 1.50 p electrons, of which the p orbital along the axis of Vzz holds 0.48 electrons, and the two across it 0.51 each on average. These counts move charge from anions to cations, so they compare only between sites with like neighbours, and to about 0.03 electron. In our tests an imbalance of under 0.2 electron followed the gradient poorly. In a few test crystals an s electron was worth about +3.6 mm/s of shift, and a p electron −0.4."]}, "run_times": {"this_property": ["r²SCAN single point, 2 runs (28 atoms, spin-polarised): 10 s (24 k-points) and 37 s (100 k-points) on 16 vCPUs (Intel Xeon).", "r²SCAN single point with electric field gradients (28 atoms, 100 k-points, spin-polarised): 90 s on 16 vCPUs (Intel Xeon).", "r²SCAN single point (28 atoms, 100 k-points, spin-polarised): 54 s on 16 vCPUs (AMD EPYC).", "Together these used 51 vCPU-minutes."]}}